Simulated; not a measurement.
{"reaction": "TeMePh → TeMe + Ph", "what": "Loss of Ph from methyl(phenyl)tellurium as a radical, in the gas", "ligands": {"Me": "methyl", "Ph": "phenyl"}, "about": "Each species is calculated as one uncharged molecule in vacuum, in its lowest form found, whatever its form in a real solid, liquid or vapour. Molecules are chosen to fill series, and some have never been made.", "series": ["Loss of Ph from MMePh as a radical, in the gas", "Loss of X from TeMeX as a radical, in the gas", "Loss of Ph from TePhZ as a radical, in the gas"], "method": {"program": "The DFT code, in Gaussian basis sets, with all electrons and scalar relativity (X2C).", "structures": "Shapes, conformers and spins were searched with the learned potential OrbMol-v2. The lowest few of each spin were then relaxed in PBE0-D3(BJ), which also gave the harmonic vibrations. That used x2c-TZVPPall on C and H, and the energies' basis on other atoms.", "energies": "Single points on those structures, each with a search for lower electronic states, in x2c-TZVPPall (quadruple zeta from K on) with added diffuse functions, and with no counterpoise correction. Open shells are unrestricted, and so is a singlet where that lowers it. Each species has the spin that is lowest in ωB97M-V, which is the main method. ωB97M(2) is a double hybrid.", "CCSD(T)": "On restricted Hartree–Fock orbitals, in x2c-TZVPPall, plus MP2's change on going to x2c-QZVPPall with added diffuse functions. Hf to Hg instead have cc-pwCVTZ-PP and cc-pwCVQZ-PP, with core potentials. The valence is correlated, with any shells just under it, and the rest is frozen. It isn't extrapolated to a complete basis.", "thermal_terms": "An ideal gas at 1 bar, of rigid rotors with PBE0-D3(BJ)'s unscaled harmonic vibrations. The entropy of modes under about 100 cm⁻¹ is damped by Grimme's formula. Only one conformer counts, so entropies and free energies of floppy molecules are rough. All the methods share these terms, and the spin–orbit shift.", "charges_and_bond_orders": "Intrinsic charges and spin populations come from the DFT code's own form of intrinsic atomic orbitals, and bond orders are Wiberg–Mayer indices in similar orbitals.", "spin_orbit_coupling": "Its shift is that of self-consistent two-component PBE0, in a triple-zeta basis with spin–orbit core potentials on heavy atoms. A light degenerate radical has its first-order lowering instead, and a free F, Cl or Br atom has its hydride's shift plus that lowering (an atom's from the DFT code's built-in PBE atom)."}, "check_against_measurements": "This reaction counts as unchecked, as the check had too few cases like it. On 36 measured main-group bond enthalpies (nearly all to H, halogens or alkyls, and none of them to Ga or In), ωB97M-V is off by a mean of 10 kJ/mol (3.1%), and passes the marks that were set beforehand.", "check_of_the_search": "Of 139 random reactions that were searched again, with 2.5 times the effort and other random starts, 0 of 263 species and 2 of 32 saddles came out over 4 kJ/mol lower. The largest fall in a barrier was 41 kJ/mol (13%). The reaction enthalpies moved by a mean of 0.1 kJ/mol (0.04%). That leaves out 1 whose repeat hadn't ended.", "doubts": ["TeMe has a degenerate ground state, whose spin–orbit lowering (about 22 kJ/mol to first order) is treated only roughly, and may be missed in part or wholly. Every method shares that error."], "products_less_reactants": {"enthalpy_at_298_K_kJ_per_mol": {"ωB97M-V": 259.5, "PBE0-D3(BJ)": 259.7, "r²SCAN-D4": 243.8, "ωB97M(2)": 271.9, "CCSD(T)": 266.9}, "agreement": "The 5 values agree on its sign. They span 28 kJ/mol, or 11% of ωB97M-V's.", "its_parts_kJ_per_mol": {"ωB97M-V electronic energy": 294.7, "spin–orbit shift": -23.5, "PBE0-D3(BJ) zero-point energy": -12.6, "heating to 298 K": 1.0}, "PBE0-D3(BJ)_entropy_at_298_K_J_per_mol_K": 163, "ωB97M-V_Gibbs_energy_at_1_bar_kJ_per_mol": {"298 K": 211, "500 K": 177, "700 K": 143}, "D3(BJ)_dispersion's_part_of_PBE0's_value_kJ_per_mol": 14.2}, "the_broken_bond_in_PBE0-D3(BJ)": {"ligand": "Ph", "distances_Å": {"Te–C": 2.103}, "bond_order": 0.99, "relaxed_force_constant_N_per_m": 243, "ligand's_intrinsic_charge_e": -0.21, "ligand's_Bader_charge_e": -0.3, "electronic_energy_to_part_the_unrelaxed_fragments_kJ_per_mol": 303, "their_relaxation_afterwards_kJ_per_mol": {"the rest": 0, "the ligand": -9}}, "ceilings_on_the_rate": {"method": "A rough ceiling, as no path was searched: the equilibrium constant, times the rate at which the two products would rejoin if every collision of hard spheres 5 Å across did so, and at most kT/h. A barrier to rejoining, a change of spin or the need to line up makes the real rate lower, perhaps by powers of ten. It's the forward rate alone, in the high-pressure limit, so a small molecule at a reactor's pressure can be far slower, and a surface far faster. The rates aren't checked against measurements, and an error of 10 kJ/mol changes one 8-fold at 300 °C. The methods share their entropies, whose error can be tenfold too, and isn't in the spread.", "200 °C": {"log10_of_the_rate_per_s": {"ωB97M-V": -10.3, "PBE0-D3(BJ)": -10.3, "r²SCAN-D4": -8.5, "ωB97M(2)": -11.6, "CCSD(T)": -11.1}, "spread_across_methods_in_powers_of_ten": 3.1, "in_ωB97M-V": {"set_by": "the products' parting", "ΔH_kJ_per_mol": 258, "log10_of_the_prefactor_of_exp(−ΔH/RT)_per_s": 18.2}}, "300 °C": {"log10_of_the_rate_per_s": {"ωB97M-V": -5.3, "PBE0-D3(BJ)": -5.3, "r²SCAN-D4": -3.9, "ωB97M(2)": -6.4, "CCSD(T)": -6.0}, "spread_across_methods_in_powers_of_ten": 2.6, "in_ωB97M-V": {"set_by": "the products' parting", "ΔH_kJ_per_mol": 257, "log10_of_the_prefactor_of_exp(−ΔH/RT)_per_s": 18.1}}, "400 °C": {"log10_of_the_rate_per_s": {"ωB97M-V": -1.8, "PBE0-D3(BJ)": -1.8, "r²SCAN-D4": -0.6, "ωB97M(2)": -2.8, "CCSD(T)": -2.4}, "spread_across_methods_in_powers_of_ten": 2.2, "in_ωB97M-V": {"set_by": "the products' parting", "ΔH_kJ_per_mol": 256, "log10_of_the_prefactor_of_exp(−ΔH/RT)_per_s": 18.1}}}, "species": [{"species": "TeMePh", "name": "methyl(phenyl)tellurium", "formula": "C7H8Te", "spin": "singlet", "starts_relaxed": {"by the learned potential": 24, "by DFT, until clearly higher": 2}, "in_PBE0-D3(BJ)": {"bonds_to_the_centre": [{"ligand": "Me", "count": 1, "distances_Å": {"Te–C": 2.13}, "bond_order": 1.0, "relaxed_force_constant_N_per_m": 226, "ligand's_intrinsic_charge_e": -0.13}, {"ligand": "Ph", "count": 1, "distances_Å": {"Te–C": 2.103}, "bond_order": 0.99, "relaxed_force_constant_N_per_m": 243, "ligand's_intrinsic_charge_e": -0.21}], "angles_degrees": {"C–Te–C": [97]}, "centre's_charge_e": {"intrinsic": 0.34, "Bader": 0.5}, "dipole_moment_D": 1.1, "highest_filled_level_eV": -5.66, "orbital_gap_eV": 4.99, "zero_point_energy_kJ_per_mol": 334.3, "entropy_at_298_K_J_per_mol_K": 387, "strongest_harmonic_infrared_bands_[cm⁻¹,km/mol]": [[714, 28], [748, 39], [1518, 27], [1646, 38], [3213, 28]], "atoms_Å": "Te 0.000 0.000 0.000; C 0.121 1.992 0.746; H 0.769 2.023 1.618; H 0.555 2.591 -0.053; H -0.872 2.366 0.981; C -1.114 -0.143 2.873; C -1.619 -0.783 3.997; C -1.785 -2.158 4.009; C -1.440 -2.896 2.885; C -0.934 -2.265 1.761; C -0.768 -0.882 1.748; H -0.995 0.933 2.888; H -1.884 -0.196 4.869; H -2.179 -2.654 4.887; H -1.564 -3.972 2.882; H -0.664 -2.857 0.894"}}, {"species": "TeMe", "name": "methyltellurium", "formula": "CH3Te", "spin": "doublet", "⟨S²⟩_in_ωB97M-V": 0.753, "starts_relaxed": {"by the learned potential": 16, "by DFT, until clearly higher": 3}, "in_PBE0-D3(BJ)": {"bonds_to_the_centre": [{"ligand": "Me", "count": 1, "distances_Å": {"Te–C": 2.135}, "bond_order": 1.03, "relaxed_force_constant_N_per_m": 219, "ligand's_intrinsic_charge_e": -0.12}], "centre's_charge_e": {"intrinsic": 0.12, "Bader": 0.19}, "centre's_intrinsic_spin_population": 1.0, "dipole_moment_D": 1.29, "highest_filled_level_eV": -5.91, "orbital_gap_eV": 2.19, "zero_point_energy_kJ_per_mol": 91.1, "entropy_at_298_K_J_per_mol_K": 263, "strongest_harmonic_infrared_bands_[cm⁻¹,km/mol]": [[441, 16], [544, 4], [1250, 7], [1456, 10], [3070, 5]], "atoms_Å": "Te 0.000 0.000 0.000; C -0.967 1.304 1.387; H -1.546 2.053 0.854; H -0.231 1.764 2.041; H -1.639 0.683 1.980"}}, {"species": "Ph", "name": "phenyl radical", "formula": "C6H5", "smiles": "[c]1ccccc1", "spin": "doublet", "⟨S²⟩_in_ωB97M-V": 0.759}], "run_times": ["search over shapes, conformers and spins, with the learned potential OrbMol-v2, 3 runs (5 to 16 atoms): 17 to 51 s each on 4 vCPUs (AMD EPYC).", "PBE0-D3(BJ) relaxations and vibrations, in the DFT code (16 atoms): 188 s on 8 vCPUs (AMD EPYC).", "single points in four functionals, with PBE0's charges and bond orders, in the DFT code (16 atoms): 126 s on 8 vCPUs (AMD EPYC).", "PBE0-D3(BJ) relaxations and vibrations, in the DFT code, 2 runs (5 to 11 atoms): 28 to 118 s each on 4 vCPUs (AMD EPYC).", "single points in four functionals, with PBE0's charges and bond orders, in the DFT code, 2 runs (5 to 11 atoms): 41 to 47 s each on 4 vCPUs (AMD EPYC).", "PBE0 single points without and with spin–orbit coupling, in the DFT code, 3 runs (5 to 16 atoms): 15 to 19 s each on 4 vCPUs (AMD EPYC).", "CCSD(T) in a triple-zeta basis, and MP2 in a quadruple-zeta one, in the DFT code, 2 runs (11 to 16 atoms): 76 to 309 s each on 16 vCPUs (AMD EPYC).", "CCSD(T) in a triple-zeta basis, and MP2 in a quadruple-zeta one, in the DFT code (5 atoms): 40 s on 8 vCPUs (AMD EPYC).", "PBE0-D3(BJ) single points of the two unrelaxed fragments, in the DFT code (5 atoms): 14 s on 4 vCPUs (AMD EPYC)."]}